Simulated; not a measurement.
{"formula": "Sr3Cu4Sn4", "space_group": "I-43m", "property": "electric field gradients and quadrupole couplings", "method": {"name": "r²SCAN", "program": "dft", "known_error": "In our tests on 74 crystals, 83 quadrupole couplings of various elements lay typically 10% from the measured ones, and within 25% four times in five, though small ones can be far off."}, "notes": ["The gradients are for atoms at rest. Vzz is the tensor's principal value of largest size. A coupling is the size of eQVzz/h, for the isotope's tabulated quadrupole moment Q (Stone, IAEA, INDC(NDS)-0833, 2021).", "Spin–orbit coupling is left out, which can move the gradients at and beside Sn. In our tests it moved some heavy elements' by next to nothing, and Bi's in Bi₂Se₃ by over half."], "caution": "Some of these results are doubtful; see the notes after them.", "structure": {"cell": {"a": 8.079}, "sites": [["Sr", "6b", 0, 0.5, 0.5], ["Cu", "8c", 0.1174, 0.1174, 0.1174], ["Sn", "8c", 0.3025, 0.3025, 0.3025]], "relaxed_in": "r²SCAN", "starting_structure": "a calculated one from the Alexandria database"}, "values": {"sites": {"Sr": {"Vzz_1e21_V_per_m2": -7.1, "asymmetry": 0.0, "isotope": "87Sr", "quadrupole_coupling_size_MHz": 52.3, "highest_NQR_line_MHz": 8.72}, "Cu": {"Vzz_1e21_V_per_m2": -0.09, "asymmetry": 0.0, "Vzz_axis": "along ⟨111⟩ (towards a neighbouring Sn)", "isotope": "63Cu", "quadrupole_coupling_size_MHz": 0.498, "highest_NQR_line_MHz": 0.249}, "Sn": {"Vzz_1e21_V_per_m2": -3.13, "asymmetry": 0.0}}}, "ground_state": {"method": "r²SCAN", "program": "dft", "energy_above_hull_meV_per_atom": 119, "magnetic_order": "none"}, "notes_on_the_results": {"notes": ["At Cu, a coarser mesh of k-points changes the gradient by 28%.", "Among the atoms of Cu, Vzz lies along 4 different directions.", "By Löwdin's projections, Cu's d orbitals hold 9.75 electrons, and dxy + dx²−y² − (dxz + dyz)/2 − dz² is +0.01, with z along the axis of Vzz. These counts move charge from anions to cations, so they compare only between sites with like neighbours, and to about 0.03 electron. A positive imbalance makes Vzz more positive, but uneven p orbitals, which aren't counted, often outweigh it.", "At Sr and Sn, a coarser mesh of k-points may change the gradient by up to a quarter, or by 0.04 × 10²¹ V/m² where it is small."]}, "run_times": {"this_property": ["r²SCAN single point with electric field gradients, 2 runs (11 atoms): 30 s (7×7×7 k-mesh) and 48 s (9×9×9 k-mesh) on 4 vCPUs (Intel Xeon).", "r²SCAN single point (11 atoms, 7×7×7 k-mesh): 49 s on 4 vCPUs (Intel Xeon).", "Together these used 8.5 vCPU-minutes."]}}